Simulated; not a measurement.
{"subject": "Segregation of Mo in place of Si to the (112)[1-10] symmetric tilt boundary of MoSi2 (C11b)", "series": ["Guests in place of Si at the (112)[1-10] symmetric tilt boundary of MoSi2 (C11b), in which the guest changes", "Mo in place of Si at the grain boundaries of MoSi2 (C11b), in which the boundary changes"], "method": "Plane-wave PAW r²SCAN, at a cutoff of 450 eV, with no spin–orbit coupling, zero-point energy or entropy. The periodic cell has 168 sites and one guest for every 0.82 nm² of the boundary, 9.1 Å from its images. Its size is fixed, and its second boundary, whose atoms are held, is 14.1 Å away. The learned potential PET-MAD proposed forms at the boundary from 36 starts. r²SCAN relaxed 4 of those forms, mostly the likeliest to be lowest. The perfect crystal, in a cell of 81 sites, was searched likewise. A guest beside a vacancy wasn't tried, and a large one may lie lower there. Relaxations ran to 0.015 eV/Å, looser than the program's default, on 5 k-points with a Gaussian smearing of 0.25 eV. Each energy is a single point on 24 k-points, at a smearing of 0.15 eV, with a search for lower electronic states, extrapolated to no smearing. In those the program solves a few k-points and interpolates to the rest, which isn't its default, and the search's trials take a coarser mesh. The other cells' meshes are about as dense. The other methods are such single points on r²SCAN's lowest structures, scaled to their own volume of MoSi2: PBEsol (300 eV, lengths × 0.9978) and RPBE (300 eV, lengths × 1.0101). Neighbours are an element's atoms up to 1.25 times as far as its nearest. A segregation energy is a form's energy less that of the guest's lowest form in the perfect crystal, so a negative one means that the boundary binds it. Whether the guest would dissolve or precipitate isn't tested.", "known_errors": "In our tests on 6 cases in conducting compounds, twice the area moved the lowest segregation energy by 0.03 eV on average (3% of the mean size, and at most 0.05 eV), and the change in the work of separation by 0.02 eV on average (2% of the mean size, and at most 0.03 eV). Harder searches on other potentials found a form over 0.05 eV lower, in the bulk or at the boundary, in 1 of 20 random cases, and on the faces in 1 of 20. The wider cells were of NiAl, RuAl and TiN, the searches were in those, ZrN and TaN, and neither had a silicide or an antisite. In MoSi2 and WSi2 a defect's energy can converge slowly with the cell's size. So a weak binding's sign may differ at a lower coverage. For Si sites at this twin the two cells' errors mostly cancel, so the perfect crystal's usual cell is kept. ", "lab_check": "Too few measurements could be compared to pass or fail our segregation energies in conducting compounds. Against the only one, a loosely measured free energy in NiAl, r²SCAN bound the guest too strongly, by 438% of the measured size.", "clean_boundary": {"method": "r²SCAN", "crystal": "C11b", "disorientation_deg": 60.05, "energy_J_m2": 1.623, "excess_volume_A": 0.39, "work_of_separation_J_m2": 3.45, "roomiest_hole_radius_A": 2.3, "roomiest_hole_radius_in_the_bulk_A": 1.73, "repeat_in_coincidence_cells": 1, "found_by": "A search of 1,605 trials on interatomic potentials, ranked by the learned PET-MAD, varied the grains' slide, the boundary's number of atoms and its repeat, at the crystal's composition. r²SCAN relaxed the lowest candidates, and this is the lowest of those that ended soundly, or the simplest that ties with it."}, "in_the_perfect_crystal": [{"form": "in place of Si", "r²SCAN": {"site_without_the_guest": {"neighbours": "9 Si at a mean 2.88 Å and 5 Mo at a mean 2.60 Å", "Voronoi_volume_A3": 13.4}, "guest_to_neighbours_A": {"Mo": [2.56, 2.67, 2.67, 2.67, 2.67], "Si": [2.65, 2.65, 2.65, 2.65, 2.67, 3.18, 3.18, 3.19, 3.19]}, "guest_Voronoi_volume_A3": 13.9, "largest_move_of_the_host_A": 0.06, "guest_Bader_charge_e": 0.44, "guest_Hirshfeld_moment_muB": 0.85}, "PBEsol": {"guest_Hirshfeld_moment_muB": 0.55}, "RPBE": {"guest_Hirshfeld_moment_muB": 0.68}}], "at_the_boundary": [{"form": "off its site, on the plane, with one Si site left empty 1.5 Å away", "such_places_per_nm2": 9.78, "r²SCAN": {"site_without_the_guest": {"neighbours": "4 Si at a mean 2.48 Å and 4 Mo at a mean 2.62 Å", "Voronoi_volume_A3": 13.9}, "guest_off_that_site_A": 1.51, "guest_to_neighbours_A": {"Si": [2.4, 2.65, 2.65, 2.65, 2.65], "Mo": [2.6, 2.6, 3.16, 3.16]}, "guest_Voronoi_volume_A3": 16.0, "largest_move_of_the_host_A": 1.79, "guest_Bader_charge_e": 0.37, "guest_Hirshfeld_moment_muB": 0.0, "segregation_energy_eV": -2.63}, "PBEsol": {"guest_Hirshfeld_moment_muB": 0.0}, "RPBE": {"guest_Hirshfeld_moment_muB": 0.0}}, {"form": "in place of Si, 2.8 Å from the plane", "such_places_per_nm2": 9.78, "r²SCAN": {"site_without_the_guest": {"neighbours": "9 Si at a mean 2.86 Å and 5 Mo at a mean 2.64 Å", "Voronoi_volume_A3": 13.7}, "guest_off_that_site_A": 0.38, "guest_to_neighbours_A": {"Si": [2.52, 2.64, 2.7, 2.7, 2.72, 2.72, 2.96], "Mo": [2.58, 2.64, 2.69, 2.69, 2.98]}, "guest_Voronoi_volume_A3": 14.0, "largest_move_of_the_host_A": 0.15, "guest_Bader_charge_e": 0.33, "guest_Hirshfeld_moment_muB": 0.0, "segregation_energy_eV": -1.33}}, {"form": "in place of Si, 1.3 Å from the plane (the roomiest site)", "such_places_per_nm2": 9.78, "r²SCAN": {"site_without_the_guest": {"neighbours": "5 Si at a mean 2.65 Å and 5 Mo at a mean 2.66 Å", "Voronoi_volume_A3": 14.5}, "guest_to_neighbours_A": {"Mo": [2.57, 2.61, 2.65, 2.66, 2.83], "Si": [2.64, 2.67, 2.67, 2.73, 2.77]}, "guest_Voronoi_volume_A3": 15.0, "largest_move_of_the_host_A": 0.1, "guest_Bader_charge_e": 0.32, "guest_Hirshfeld_moment_muB": 0.0, "segregation_energy_eV": -1.03}}, {"form": "in place of Si, 3.6 Å from the plane (the tightest site)", "such_places_per_nm2": 9.78, "r²SCAN": {"site_without_the_guest": {"neighbours": "5 Si at a mean 2.57 Å and 5 Mo at a mean 2.60 Å", "Voronoi_volume_A3": 13.0}, "guest_to_neighbours_A": {"Si": [2.46, 2.6, 2.68, 2.68, 2.69, 2.91, 2.92], "Mo": [2.48, 2.61, 2.66, 2.66, 2.92]}, "guest_Voronoi_volume_A3": 13.5, "largest_move_of_the_host_A": 0.19, "guest_Bader_charge_e": 0.38, "guest_Hirshfeld_moment_muB": 0.0, "segregation_energy_eV": -0.52}}], "lowest_form": {"segregation_energy_eV": {"r²SCAN": -2.63, "PBEsol": -2.72, "RPBE": -2.54}, "agreement": "The methods agree on the sign. In r²SCAN, PBEsol and RPBE the boundary binds the guest. They span 0.18 eV, or 7% of the largest."}, "cohesion": {"method": "The cell is parted at the weakest cut that was found for the clean boundary (others may be as weak) by 13 Å of vacuum, with a dipole correction, and relaxed. The change in the work of separation is the guest's energy on the faces less that in its lowest form at the boundary (Rice and Wang's measure), so a positive one strengthens it and a negative one embrittles it. This is ideal brittle parting, with no plasticity, and it matters only as far as the guest gathers there. r²SCAN relaxed 2 of the potential's forms on the faces.", "lab_check": "Too few measurements could be compared to pass or fail our changes to cohesion in conducting compounds. r²SCAN had the right sign for 0 of 2 guests that mechanical tests find to strengthen NiAl's boundaries, or for 2 of 2 with the guest left where the cut finds it. No other compound was checked.", "with_the_guest_in_its_lowest_form_on_or_just_under_either_face": {"form": "in place of Si, 0.9 Å beneath the outermost plane of a face that ends in Si, though open to the vacuum", "r²SCAN": {"site_without_the_guest": {"neighbours": "4 Si at a mean 2.50 Å and 4 Mo at a mean 2.61 Å", "Voronoi_volume_A3": 15.6}, "guest_off_that_site_A": 0.67, "guest_to_neighbours_A": {"Si": [2.57, 2.57, 2.63, 2.63, 3.02], "Mo": [2.58, 2.74, 2.74, 3.16]}, "largest_move_of_the_host_A": 0.24, "guest_Bader_charge_e": 0.36, "guest_Hirshfeld_moment_muB": 0.0, "change_in_work_function_eV": 0.01, "segregation_energy_eV": -2.46}, "PBEsol": {"guest_Hirshfeld_moment_muB": 0.0}, "RPBE": {"guest_Hirshfeld_moment_muB": 0.0}, "change_in_work_of_separation_eV_per_guest": {"r²SCAN": 0.17, "PBEsol": 0.19, "RPBE": 0.18}, "at_this_coverage": {"r²SCAN": {"J_m2": 0.03, "percent_of_the_clean_work": 1.0}}, "agreement": "The methods agree on the sign. In r²SCAN, PBEsol and RPBE it raises the work of separation of the boundary. They span 0.02 eV, or 11% of the largest."}, "with_the_guest_left_where_that_cut_finds_it": "the same form"}, "structure": {"about": "The lowest form at the boundary, relaxed in r²SCAN, in Å, from the guest outwards. The boundary is normal to z.", "cell": [[9.056, 0.0, 0.0], [4.528, 9.035, 0.0], [0.0, 0.0, 28.2]], "atoms": "Mo 0.00 0.00 0.00; Si 0.00 -2.40 0.00; Mo 0.00 1.36 2.21; Mo 0.00 1.36 -2.21; Si -2.24 0.22 1.40; Si -2.24 0.22 -1.40; Si 2.24 0.22 1.40; Si 2.24 0.22 -1.40; Mo -2.39 -2.05 0.00; Mo 2.40 -2.06 0.00; Mo -2.22 2.50 0.00; Mo 2.22 2.50 0.00; Si 0.00 -0.93 3.41; Si 0.00 -0.93 -3.41; Si 0.00 3.53 -1.14; Si 0.00 3.53 1.14; Mo 0.00 -3.27 2.23; Mo 0.00 -3.27 -2.23; Si -2.25 -2.07 2.75; Si -2.25 -2.07 -2.75; Si 2.25 -2.07 -2.75; Si 2.25 -2.07 2.75; Si -2.27 2.45 2.77; Si -2.27 2.45 -2.77; Si 2.27 2.45 -2.77; Si 2.27 2.45 2.77; Mo -2.26 0.19 4.10; Mo -2.26 0.19 -4.10; Mo 2.26 0.19 -4.10; Mo 2.26 0.19 4.10; Si -4.53 -1.00 1.16; Si -4.53 -1.00 -1.16; Si 0.00 1.29 4.79; Si 0.00 1.29 -4.79; Si -2.29 -4.27 1.36; Si -2.29 -4.27 -1.36; Si 2.30 -4.27 1.36; Si 2.30 -4.27 -1.36; Si 0.00 3.57 -3.57; Si 0.00 3.57 3.57; Mo 4.53 1.31 -2.23; Mo 4.53 1.31 2.23; Si 0.00 -3.20 4.79; Si 0.00 -3.20 -4.79; Si 4.53 3.48 -1.14; Si 4.53 3.48 1.14; Si -4.53 -0.96 3.57; Si -4.53 -0.96 -3.57; Mo -4.53 -3.20 2.21; Mo -4.53 -3.20 -2.21; Mo 0.00 -0.94 6.08; Mo 0.00 -0.94 -6.08; Si -2.26 -2.05 5.41; Si -2.26 -2.05 -5.41; Si 2.26 -2.05 -5.41; Si 2.26 -2.05 5.41; Si -2.27 2.46 5.42; Si -2.27 2.46 -5.42; Si 2.27 2.46 5.42; Si 2.27 2.46 -5.42; Mo -2.26 -4.32 4.11; Mo -2.26 -4.32 -4.11; Mo 2.26 -4.32 4.11; Mo 2.26 -4.32 -4.11; Si 4.53 1.31 -4.75; Si 4.53 1.31 4.75; Si 4.53 3.58 -3.55; Si 4.53 3.59 3.54; Mo 0.00 3.57 -6.10; Mo 0.00 3.57 6.10; Si -2.26 0.18 6.71; Si -2.26 0.17 -6.71; Si 2.27 0.17 -6.71; Si 2.27 0.18 6.71; Si -4.53 -3.21 4.76; Si -4.53 -3.21 -4.76; Si 0.00 1.33 7.40; Si 0.00 1.33 -7.40; Mo -4.53 -0.94 6.09; Mo -4.53 -0.94 -6.09; Si 0.00 -3.19 7.41; Si 0.00 -3.19 -7.41; Si -2.26 -4.34 6.71; Si -2.26 -4.34 -6.71; Si 2.26 -4.34 6.71; Si 2.26 -4.34 -6.71; Mo 4.53 3.57 -6.10; Mo 4.53 3.57 6.10; Mo -2.26 -2.07 8.02; Mo -2.26 -2.07 -8.02; Mo 2.26 -2.07 8.02; Mo 2.26 -2.07 -8.02; Mo -2.26 2.45 8.02; Mo -2.26 2.45 -8.02; Mo 2.26 2.45 -8.02; Mo 2.26 2.45 8.02; Si 0.00 -0.95 8.68; Si 0.00 -0.95 -8.68; Si 4.53 1.33 7.40; Si 4.53 1.32 -7.40; Si -4.53 -3.19 7.40; Si -4.53 -3.19 -7.40; Si 0.00 3.56 8.69; Si 0.00 3.56 -8.69; Si -2.26 0.19 9.36; Si -2.26 0.19 -9.36; Si 2.26 0.19 9.36; Si 2.26 0.19 -9.36; Si -4.53 -0.96 8.69; Si -4.53 -0.96 -8.69; Mo 0.00 1.31 10.01; Mo 0.00 1.31 -10.01; Si 4.53 3.56 8.69; Si 4.53 3.56 -8.69; Mo 0.00 -3.20 10.01; Mo 0.00 -3.20 -10.01; Si -2.26 -4.32 9.36; Si -2.26 -4.32 -9.36; Si 2.27 -4.32 9.36; Si 2.27 -4.32 -9.36; Si -2.26 -2.07 10.55; Si -2.26 -2.07 -10.55; Si 2.26 -2.07 10.55; Si 2.26 -2.07 -10.55; Si -2.26 2.45 10.55; Si -2.26 2.45 -10.55; Si 2.27 2.45 10.55; Si 2.27 2.45 -10.55; Mo 4.53 1.31 10.01; Mo 4.53 1.31 -10.01; Si 0.00 -0.95 11.35; Si 0.00 -0.95 -11.35; Mo -4.53 -3.20 10.01; Mo -4.53 -3.20 -10.01; Si 0.00 3.57 11.36; Si 0.00 3.57 -11.36; Mo -2.26 0.19 11.90; Mo -2.26 0.19 -11.90; Mo 2.26 0.19 -11.90; Mo 2.27 0.19 11.90; Si -4.53 -0.95 11.36; Si -4.53 -0.95 -11.36; Si 4.53 3.57 11.36; Si 4.53 3.57 -11.36; Si 0.00 1.23 -12.76; Si 0.00 1.23 12.76; Mo -2.26 -4.33 11.90; Mo -2.26 -4.33 -11.90; Mo 2.27 -4.33 11.90; Mo 2.27 -4.33 -11.90; Si 0.00 -3.29 -12.76; Si 0.00 -3.29 12.76; Si -2.26 -2.01 -12.97; Si -2.26 -2.01 12.97; Si 2.27 -2.01 -12.97; Si 2.27 -2.01 12.97; Si -2.26 2.51 -12.97; Si -2.26 2.51 12.97; Si 2.27 2.51 -12.97; Si 2.27 2.51 12.97; Si 4.53 1.23 -12.76; Si 4.53 1.23 12.76; Si -4.53 -3.29 -12.76; Si -4.53 -3.29 12.76; Mo 0.00 -0.99 -14.10; Mo 0.00 3.53 -14.10; Mo -4.53 -0.99 -14.10; Mo 4.53 3.53 -14.10"}, "run_times": ["relaxations with the learned potential PET-MAD, which propose the guest's sites, 3 runs (81 to 168 atoms): 51 to 175 s each on 16 vCPUs (AMD EPYC, Intel Xeon).", "r²SCAN relaxation, 13 runs (81 to 168 atoms): 65 to 1,059 s each on 8 vCPUs (AMD EPYC).", "r²SCAN single point, with a search for lower electronic states, in the DFT code, 2 runs (81 atoms): 302 to 405 s each on 8 vCPUs (AMD EPYC).", "r²SCAN single point, with a search for lower electronic states, in the DFT code (81 atoms): 239 s on 16 vCPUs (Intel Xeon).", "PBEsol stresses of the perfect crystal, for its lattice, in the DFT code (3 atoms): 20 s on 16 vCPUs (AMD EPYC).", "PBEsol single point, with a search for lower electronic states, in the DFT code, 2 runs (81 atoms): 132 to 201 s each on 8 vCPUs (AMD EPYC, Intel Xeon).", "RPBE stresses of the perfect crystal, for its lattice, in the DFT code (3 atoms): 19 s on 16 vCPUs (AMD EPYC).", "RPBE single point, with a search for lower electronic states, in the DFT code, 2 runs (81 atoms): 111 to 150 s each on 8 vCPUs (AMD EPYC, Intel Xeon).", "r²SCAN single point, with a search for lower electronic states, in the DFT code, 4 runs (168 atoms): 41 to 66 s each on one H200.", "r²SCAN single point, with a search for lower electronic states, in the DFT code, 4 runs (168 atoms): 45 to 60 s each on one H100.", "PBEsol single point, with a search for lower electronic states, in the DFT code, 4 runs (168 atoms): 23 to 33 s each on one H200.", "RPBE single point, with a search for lower electronic states, in the DFT code, 3 runs (168 atoms): 22 to 35 s each on one H200.", "RPBE single point, with a search for lower electronic states, in the DFT code (168 atoms): 23 s on one H100."]}